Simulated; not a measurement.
{"formula": "BaAu2Sn2", "space_group": "P4/nmm", "property": "orbital make-up of the electronic states", "method": {"name": "r²SCAN, with Löwdin's projections of the states", "program": "our DFT code", "known_error": "In our tests on 61 crystals, our DFT code and VASP agreed within 0.05 eV on a centre and 1 point on a share nine times in ten, but another choice of orbitals often changes a share by 10 to 60% of itself, and typically moves a centre by 0.1 eV, or by 0.3 for an early metal's d and 0.7 for a metal's p."}, "notes": ["Our DFT code projects the states on free atoms' orbitals, made orthogonal by Löwdin's method, and our own script averages over energy, so counts and shares are approximate.", "A shell's centre is the mean energy of the middle 80% of its filled states, over all its element's atoms, and its marks are the means around their 10% and 90% points. Its count includes its share of the bonds, so a formally empty shell has one too.", "Energies are from the Fermi level, and states are counted down to −12 eV, or −17 for Ba 5p, Sn 5s and Sn 5p. A shell may have gaps between its marks, so its centre is a mean and needn't be a level. Weight in a distant band can pull a mark far out, and the centre too.", "Densities of states are of both spins, and are converged to about 5%, except beside narrow peaks and in dips. Those at the Fermi level are averaged over about 0.1 eV, so beside a steep edge they take in its tail.", "The rest of the states lies in shells that aren't named, such as most elements' outer s, or in no orbital, as between the atoms. Most metals' empty p shells aren't projected on, so their neighbours' counts and shares take in part of that weight.", "The empty d shell of Ba is projected on for the shares, and not for the counts.", "The d shell of Ba is wide enough to take in part of the neighbours' states, so its weight at the Fermi level can be too high.", "These states are calculated without spin–orbit coupling, which would split Au 5d, Ba 5p and Sn 5p."], "caution": "The crystal's structure or ground state is in some doubt; see the notes after the results.", "structure": {"origin_choice": 2, "cell": {"a": 4.844, "c": 11.214}, "sites": [["Ba", "2c", 0.25, 0.25, 0.2421], ["Au", "2a", 0.75, 0.25, 0], ["Au", "2c", 0.25, 0.25, 0.6303], ["Sn", "2b", 0.75, 0.25, 0.5], ["Sn", "2c", 0.25, 0.25, 0.876]], "relaxed_in": "r²SCAN", "starting_structure": "a measured one from the Crystallography Open Database"}, "values": {"filled_shells": {"Ba 5p": {"electrons_per_atom": 6.0, "centre_eV": -13.69, "lower_mark_eV": -13.8, "upper_mark_eV": -13.3}, "Au 5d": {"electrons_per_atom": 9.7, "centre_eV": -4.82, "lower_mark_eV": -5.7, "upper_mark_eV": -3.6}, "Sn 5s": {"electrons_per_atom": 1.7, "centre_eV": -7.24, "lower_mark_eV": -9.4, "upper_mark_eV": -2.2}, "Sn 5p": {"electrons_per_atom": 3.1, "centre_eV": -2.82, "lower_mark_eV": -6.4, "upper_mark_eV": -0.4}}, "states_at_the_fermi_level_per_eV_per_atom": 0.43, "mean_states_per_eV_per_atom_in_ranges_from_the_fermi_level": {"−1.5 to 0 eV": 0.49, "−0.3 to 0 eV": 0.46, "0 to 0.3 eV": 0.4, "0 to 1.5 eV": 0.33}, "shares_at_the_fermi_level_percent": {"Sn 5p": 50, "Ba 5d": 22, "Au 5d": 10, "Sn 5s": 6, "the rest": 12}, "states_at_the_fermi_level_per_eV_per_atom_of_its_element": {"Ba 5d": 0.47, "Au 5d": 0.11, "Sn 5s": 0.067, "Sn 5p": 0.53}}, "ground_state": {"method": "r²SCAN", "program": "our DFT code", "energy_above_hull_meV_per_atom": 0, "magnetic_order": "none"}, "notes_on_the_results": {"notes": ["Within 1.5 eV of the Fermi level the density of states, per eV and atom and averaged over about 0.1 eV, is highest (0.56) at −0.85 eV. It stays above half of that from −2.98 to +0.83 eV. Within 1.5 eV of the Fermi level it is lowest (0.22) at the upper end of that range.", "The remaining notes are on the crystal's structure and ground state.", "Learned potentials relaxed some other structures of this formula and put them higher, and DFT didn't calculate them, so one may still be lower."]}, "run_times": {"this_property": ["Our DFT code, r²SCAN single point with density of states, 2 runs (10 atoms, 256 k-points, 1,176-point k-mesh for the density of states): 18 to 21 s each on 16 vCPUs (AMD EPYC).", "Of these, the runs added for the analysis of the shells (methods run: r²SCAN) used 5.6 vCPU-minutes.", "Of these, the runs added for the analysis of the Fermi level (methods run: r²SCAN) used 4.8 vCPU-minutes.", "A calculation may also rest on runs that weren't added for it."]}}